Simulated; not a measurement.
{"formula": "CaCr2O2(PO4)2", "space_group": "Fddd", "property": "band gap", "method": {"name": "HSE06, without phonons or spin–orbit coupling", "program": "dft", "known_error": "In our tests on 44 magnetic insulators of 3d metals, HSE06 missed the measured gap, mostly an edge of absorption, by 0.7 eV on average, and was usually too wide."}, "notes": ["The least direct gap is taken within one spin.", "HSE06's band edges were sought on its k-mesh, at points where the ground state's bands lie at or near their edges, and where its own levels pointed to a narrower gap. So a place that symmetry doesn't fix is usually taken from those bands, and is only rough.", "HSE06 can hold up moments and open a false gap in a compound that is really a metal, as many with one d electron or a mixed valence are.", "Coordinates of k are in the reciprocal axes of the conventional cell.", "The remaining notes are on the crystal's structure and ground state.", "r²SCAN+U can choose the wrong magnetic order, or give one to a crystal that really has none."], "caution": "The crystal's structure or ground state is in some doubt; see the notes after the results.", "structure": {"origin_choice": 2, "cell": {"a": 7.169, "b": 11.379, "c": 15.765}, "sites": [["Ca", "8a", 0.125, 0.125, 0.125], ["Cr", "16d", 0.5, 0.5, 0.5], ["P", "16g", 0.125, 0.125, 0.3329], ["O", "16g", 0.125, 0.125, 0.5391], ["O", "32h", 0.046, 0.3663, 0.5246], ["O", "32h", 0.1129, 0.0156, 0.8599]], "relaxed_in": "r²SCAN+U (U = 1 eV on Cr)", "starting_structure": "a calculated one from the Materials Project"}, "values": {"band_gap_eV": 0.3, "gap_type": "indirect", "valence_top_at": "near k = (0.05, 1, 1)", "conduction_bottom_at": "Γ", "least_direct_gap_eV": 0.53, "least_direct_gap_at": "near k = (0.14, 1, 1)", "sizes_of_the_largest_moments_within_atomic_spheres_μB": {"Cr": 1.86, "O": 0.32}}, "ground_state": {"method": "r²SCAN+U", "program": "dft", "energy_above_hull_meV_per_atom": 20, "band_gap_eV": 0.0, "magnetic_order": "ferromagnetic"}, "notes_on_the_results": {"notes": ["Both edges belong to the majority spin.", "The remaining notes are on the crystal's structure and ground state.", "The ground state's Fermi level lies about 1.1 eV below a gap of about 0.6 eV, with 4 holes between them for every 30 atoms.", "The crystal comes out as a metal with its U, which suits insulators: a U favours moments, and an order of charges or orbitals that would open a gap can be missed."]}, "run_times": {"this_property": ["HSE06 single point with band energies, 3 runs (30 atoms, 63 k-points, spin-polarised): from 2.4 min (bands at 8 k-points) to 2.6 min (bands at 12 k-points) on 16 vCPUs (AMD EPYC), summing to 7.5 min.", "HSE06 single point with band energies (30 atoms, 63 k-points, bands at 12 k-points, spin-polarised): 2.1 min on 32 vCPUs (AMD EPYC).", "PBEsol+U single point, 6 runs (30 atoms, 12 k-points, spin-polarised): 10 to 14 s each on 4 vCPUs (AMD EPYC), summing to 71 s.", "PBEsol+U search for the lowest filling of the orbitals (30 atoms, 12 k-points, spin-polarised, light settings): 76 s on 4 vCPUs (AMD EPYC).", "Together these used 3.3 vCPU-hours."]}}